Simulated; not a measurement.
{"formula": "EuLu2F8", "space_group": "C2/m", "property": "relaxed structure and formation energy", "method": {"name": "r²SCAN", "program": "dft", "known_error": "On oxides and halides in our tests, it missed measured formation enthalpies by 0.07 eV per atom and volumes by 1% on average. Its competing phases and elements may have used any of our builds. Put on one zero, their energies agreed within 0.13 meV per atom in nine of ten, but about one magnetic run in fifty ended in another state."}, "notes": ["A learned potential took the relaxation's first steps, and DFT finished it. No distortion of lower symmetry was looked for, except any that an order of spins or orbitals brings, so the crystal may be unstable against one.", "The hull is built from a list of measured and predicted phases of these elements, in the same method. Most of those were relaxed by a learned potential and then loosely by DFT, which in a few left the potential's cell as it was.", "A label such as F1 counts that element's sites, in the structure's order.", "Our list of phases has no other structure of this formula, so none was compared.", "r²SCAN can make the volume of a compound of divalent Eu 5% too small.", "r²SCAN can choose the wrong magnetic order, or give one to a crystal that really has none."], "caution": "Some of these results are doubtful; see the notes after them.", "values": {"formation_energy_eV_per_atom": -4.317, "energy_above_hull_meV_per_atom": 6, "cohesive_energy_eV_per_atom": 5.94, "band_gap_eV": 1.58, "gap_is_direct": false, "least_direct_gap_eV": 1.59, "density_g_per_cm3": 7.75, "volume_Å3_per_atom": 12.74, "magnetic_order": "ferromagnetic", "kind_of_order_is_decided_in_this_method": false, "net_moment_μB_per_formula_unit": 7.0, "dimensions_of_bonding": 3, "is_polar": false, "nearest_neighbours_Å": {"Lu–F": 2.2, "Eu–F": 2.55}, "neighbours": {"Eu": "12 F at 2.55 to 2.83 Å [EuF₁₂ cuboctahedron]", "Lu": "8 F at 2.20 to 2.26 Å", "F1": "2 Lu at 2.20 Å (142° apart) and 1 Eu at 2.55 Å", "F2": "2 Lu at 2.22 Å (108° apart) and 1 Eu at 2.59 Å", "F3": "2 Lu at 2.23 and 2.26 Å (111° apart) and 2 Eu at 2.76 and 2.83 Å"}, "shortest_distances_of_other_pairs_Å": {"Lu–Lu": 3.59, "Eu–Lu": 3.87}, "lowest_mixture_of_other_formulas": [{"formula": "EuLuF5", "space_group": "C2/c", "share_of_atoms": 0.636, "formation_energy_eV_per_atom": -4.283, "structure_is_by_analogy": true}, {"formula": "LuF3", "space_group": "Pnma", "share_of_atoms": 0.364, "formation_energy_eV_per_atom": -4.392, "structure_is_by_analogy": true}], "energy_above_that_mixture_meV_per_atom": 6}, "structure": {"cell": {"a": 6.8, "b": 10.117, "c": 4.153, "beta": 101.19}, "sites": [["Eu", "2a", 0, 0, 0], ["Lu", "4h", 0, 0.3225, 0.5], ["F", "4g", 0, 0.2518, 0], ["F", "4i", 0.3841, 0, 0.2111], ["F", "8j", 0.1888, 0.1365, 0.5708]], "relaxed_in": "r²SCAN", "before_relaxation": {"source": "a calculated one from the Alexandria database", "space_group": "C2/m", "cell": {"a": 6.83, "b": 10.163, "c": 4.182, "beta": 100.59}, "sites": [["Eu", "2a", 0, 0, 0], ["Lu", "4h", 0, 0.3225, 0.5], ["F", "4g", 0, 0.2543, 0], ["F", "4i", 0.3858, 0, 0.2179], ["F", "8j", 0.1889, 0.1383, 0.571]]}}, "notes_on_the_results": {"notes": ["The lowest orders that were compared lie within 1 meV per magnetic atom of each other, so in this method the crystal would order only below about 10 K, if at all, unless other pairs of spins couple more strongly.", "Through its 12 F, Eu shares faces with 2 Eu and 4 Lu, edges with 4 Lu, and corners with 4 Lu. Through its 8 F, Lu shares faces with 2 Eu, edges with 2 Eu and 3 Lu, and corners with 2 Eu and 2 Lu.", "The formation energy is relative to distorted bcc Eu (antiferromagnetic in r²SCAN), hcp Lu (ferromagnetic in r²SCAN, unlike the real metal; the moments lower that metal by about 25 meV per Lu atom) and F₂ molecules.", "The relaxed crystal is itself among the listed phases, one from Alexandria.", "The magnetic order is undecided, since the lowest states are too close to rank with confidence.", "The gap depends on the order: in r²SCAN and on the same k-points, another state, with opposed spins and no net moment, has a gap that is 0.08 eV wider.", "The band gap is indirect, from the zone-boundary point k = (0, 0, 0.5) to Γ. Both edges of the gap belong to the majority spin. The least direct gap within one spin lies at Γ. r²SCAN puts europium's filled 4f states too high, so the real gap may be much wider than r²SCAN's. Here k is in the reciprocal axes of the conventional cell."]}, "run_times": {"relaxation_and_ground_state": ["The learned potential PET-OMat, first guess at the structure, which DFT may not use (11 atoms): 8 s on 4 vCPUs (Intel Xeon).", "r²SCAN single point, 9 runs (spin-polarised): from 10 s (11 atoms, 40 k-points, light settings) to 17 s (22 atoms, 24 k-points, light settings) on 4 vCPUs (Intel Xeon), summing to 1.9 min.", "r²SCAN single point, 4 runs (spin-polarised): from 5 s (22 atoms, 24 k-points, light settings) to 66 s (22 atoms, 144 k-points) on 16 vCPUs, summing to 93 s.", "r²SCAN relaxation (11 atoms, 80 k-points, spin-polarised, 6 steps): 7 s on 16 vCPUs (AMD EPYC).", "r²SCAN single point with band energies, 2 runs (11 atoms, 288 k-points, spin-polarised): 13 s (bands at 129 k-points) and 28 s (bands at 42 k-points) on 16 vCPUs.", "Together these used 46 vCPU-minutes."]}}